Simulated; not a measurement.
{"formula": "Cs2NbOF5", "space_group": "I4mm", "property": "spin–orbit splittings at the band edges", "method": {"name": "r²SCAN with spin–orbit coupling", "program": "dft", "known_error": "In our tests on 11 semiconductors with no atom heavier than tellurium, r²SCAN's split-off energies were typically 5% under the measured ones (in Carrier and Wei, arXiv:cond-mat/0403409), while its gaps are usually too narrow, and its spin splittings have had only one test against measurement (Sakano et al., arXiv:1205.3005)."}, "notes": ["The bands, and so the gap, were made self-consistent with spin–orbit coupling, with no atom moved.", "Coordinates of k are in the reciprocal axes of the conventional cell.", "The remaining notes are on the crystal's structure and ground state.", "In a wide-gap oxide of Ti, V, Nb, Ta, Mo or W, the gap in r²SCAN is typically 0 to 15% below the measured edge of absorption, by our tests."], "structure": {"cell": {"a": 6.326, "c": 9.729}, "sites": [["Cs", "4b", 0, 0.5, 0], ["Nb", "2a", 0, 0, 0.2434], ["O", "2a", 0, 0, 0.0628], ["F", "2a", 0, 0, 0.458], ["F", "8c", 0.2172, 0.2172, 0.2646]], "relaxed_in": "r²SCAN", "starting_structure": "a calculated one from the Alexandria database"}, "values": {"r²SCAN_gap_without_the_coupling_eV": 5.03, "r²SCAN_gap_with_the_coupling_eV": 5.03, "valence_top_at": "near k = (0.44, 0.4, 0.08)", "conduction_bottom_at": "Γ", "valence_spin_splitting_meV": 4, "valence_spin_splitting_coefficient_α_eV_Å": "under 0.05", "conduction_spin_splitting_meV": 0, "conduction_spin_splitting_coefficient_α_eV_Å": "under 0.05"}, "ground_state": {"method": "r²SCAN", "program": "dft", "energy_above_hull_meV_per_atom": 7, "magnetic_order": "none"}, "notes_on_the_results": {"notes": ["Without the coupling, neither edge is a threefold level that lies clear of the other bands, so no split-off energy is given.", "Spins at the valence edge: the band's two branches lie 3.6 meV apart. The edge lies 0.132 Å⁻¹ from the zone-boundary point k = (0.5, 0.5, 0), where time reversal makes them meet, and under 1 meV higher than the band there. Near that point they have no splitting that is linear in k, or one with a coefficient under 0.05 eV Å. The fit gives about 0.014, which is too small to be resolved here.", "Spins at the conduction edge: the band's two branches lie within 1 meV of each other. Near Γ they have no splitting that is linear in k, or one with a coefficient under 0.05 eV Å. The fit gives about 0.007, which is too small to be resolved here."]}, "run_times": {"this_property": ["r²SCAN+SOC single point with band energies (9 atoms, 75 k-points, with a search for the band edges over many further k-points): 27 s on 16 vCPUs (Intel Xeon)."]}}